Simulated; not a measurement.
{"formula": "Ce2AmN3", "space_group": "Immm", "property": "Bader charges", "method": {"name": "r²SCAN, with Bader's analysis of the density", "program": "our DFT code", "known_error": "In our tests on over 100 crystals, our DFT code's and VASP's mean charges of an element differed by 0.01 e in the median, and by about 0.3 e at most, in perchlorates, where our DFT code's match a calculation with all the electrons."}, "notes": ["A Bader charge is not an oxidation state: in a salt it's usually smaller, and in an alloy it also counts how the atoms share the space.", "Our own script averages the atoms' charges, and gives any maximum of the density on a bond between two like atoms of a non-metal or metalloid to those atoms.", "Electrons between the atoms, as in an electride, count as an atom's unless the density has a maximum there.", "The values leave out spin–orbit coupling.", "The remaining notes are on the crystal's structure and ground state.", "Nearly all the compounds of Am from which the hull is built are copies of like elements' compounds, so a missing competing phase is likelier than usual.", "r²SCAN leaves the 4f electron of trivalent Ce at the Fermi level, which can make an insulator a metal. A partly filled 4f shell has several states in r²SCAN, and a calculation can end in one that is up to 0.1 eV per atom above the lowest.", "A partly filled 5f shell has several states in r²SCAN, and a calculation can end in one that is up to 0.1 eV per atom above the lowest, with another gap and another ranking of the magnetic orders. In our tests, r²SCAN's volumes for metals with moments on americium ran from 4 to 15% too large. In our tests against measurement, r²SCAN bound trivalent americium too weakly, by about 0.8 eV for each Am atom, and tetravalent by 0.4. So it can make americium divalent where it really isn't.", "The ground state's moments on americium are the spins alone, without the orbital moments that spin–orbit coupling brings. In trivalent americium, the usual kind, the orbital moment cancels the spin, so americium may really have no moment.", "DFT can miss strong correlation in the 5f bands of americium, so the real states at the Fermi level may be quite different.", "r²SCAN can give a metal moments that are too large, or that the real one lacks, and can choose the wrong order."], "values": {"mean_charges_e": {"Ce": 1.81, "Am": 1.54, "N": -1.72}, "mean_basin_volumes_Å3": {"Ce": 17.7, "Am": 19.0, "N": 14.2}}, "structure": {"cell": {"a": 3.563, "b": 5.073, "c": 10.704}, "sites": [["Ce", "4i", 0, 0, 0.334], ["Am", "2a", 0, 0, 0], ["N", "2d", 0.5, 0, 0.5], ["N", "4j", 0.5, 0, 0.1723]], "relaxed_in": "r²SCAN", "starting_structure": "a guess, made by putting other elements into another crystal's structure, with its cell estimated from like compounds, by learned potentials and a fit to DFT's volumes"}, "ground_state": {"method": "r²SCAN", "program": "our DFT code", "energy_above_hull_meV_per_atom": 5, "magnetic_order": "antiferromagnetic"}, "run_times": {"this_property": ["Our DFT code, r²SCAN single point with Bader charges (12 atoms, 480 k-points, spin-polarised): 2.4 min on 16 vCPUs (Intel Xeon)."]}}